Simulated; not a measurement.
{"formula": "TiNb2Zn6", "space_group": "P6/mmm", "property": "optical response and colour of a metal", "method": {"name": "r²SCAN", "program": "dft", "known_error": "In our tests on 21 metals, its reflectance near 633 nm missed the measured one by 4 percentage points in the median, but by 19 to 28 in copper, TiN and AuAl₂, and in an earlier test by 38 in VN."}, "notes": ["The spectrum is that of independent particles, without local fields or spin–orbit coupling. The free electrons' damping isn't calculated, but taken as 0.1 eV. The transitions between bands are smeared by 0.1 eV, and their lifetimes, which would smooth peaks and dips, are left out.", "A reflectance is a flat surface's at normal incidence, and the colour is that of its mirror reflection in daylight. They and ε are means over polarisations. The film is free-standing and has that mean ε, and the sunlight is AM1.5G. The sphere is far smaller than the wavelength, and a value for a range is a mean over photon energy.", "These are the figures of the magnetic order that is given, and can change much with that order. The plasma energy and colour can be far off if the moments are false.", "The lowest plasmon is taken as the first energy at which ε₁ rises through zero with an ε₂ under 2, or under 5 if that zero is sharp. The strongest peak of energy loss can lie far higher. Over 8 eV ε₁ often grazes zero, so the plasmon can be many eV wide, and another zero could have counted. Its energy hasn't been tested against measurement."], "caution": "The crystal's structure or ground state is in some doubt; see the notes after the results.", "structure": {"cell": {"a": 7.299, "c": 2.951}, "sites": [["Ti", "1a", 0, 0, 0], ["Nb", "2c", "1/3", "2/3", 0], ["Zn", "6k", 0.3322, 0, 0.5]], "relaxed_in": "r²SCAN", "starting_structure": "a calculated one from the Alexandria database"}, "values": {"unscreened_plasma_energy_of_free_electrons_eV": 3.05, "least_unscreened_plasma_energy_over_polarisations_eV": 2.25, "polarisation_of_plasmon_and_onset": "along c", "lowest_plasmon_eV": 16.34, "interband_onset_eV": null, "reflectance_percent": {"450 nm": 46, "550 nm": 53, "633 nm": 54, "650 nm": 54}, "permittivity_at_633_nm": {"ε1": 0.98, "ε2": 21}, "interband_ε2": {"0.5 eV": 44, "0.75 eV": 35, "1 eV": 28, "1.25 eV": 27, "1.5 eV": 27, "2 eV": 21, "3 eV": 9.4, "5 eV": 12}, "colour_CIELAB": {"L*": 78, "a*": -3, "b*": 7, "C*": 7}, "sunlight_absorbed_by_an_opaque_piece_percent": 46, "daylight_through_a_10_nm_film_percent": 24, "width_of_hyperbolic_range_eV": 0.0, "absorption_of_a_small_sphere_in_water_um2_per_um3": {"400 to 700 nm": 18, "700 to 1350 nm": 4.9}, "mean_interband_ε2_from_800_to_2500_nm": 31}, "ground_state": {"method": "r²SCAN", "program": "dft", "energy_above_hull_meV_per_atom": 115, "magnetic_order": "ferromagnetic", "kind_of_order_is_decided_in_this_method": false}, "notes_on_the_results": {"notes": ["The free electrons' plasma energy is 3.05 eV (2.3 across c and 4.2 along c). The plasmon is given for light polarised along c, where the crystal conducts best. That polarisation's ε₁ first rises through zero at 1.65 eV, but with an ε₂ of 16 that is too damped to count as a plasmon. The lowest zero that is sharp, or has little loss, is the plasmon at 16.34 eV.", "Up to 8 eV, the mean ε₂ of the transitions between bands has a local peak of 17 at 5.7 eV. For light polarised along c, the ε₂ of the transitions between bands is already over 1 at 0.3 eV, the lowest energy that is looked at, so no onset is given. A clear window, in which it stays under 1 just above the plasmon, is looked for only where the plasmon lies under 5 eV.", "At 633 nm, depending on the polarisation, it reflects 55% across c and 51% along c, a contrast of 4 points.", "Between 0.5 and 5 eV, a small sphere of it in water absorbs with its most prominent peak at 3.73 eV, where its cross-section for each volume is 31 μm² per μm³ and ε is 1.3 + 8.6i for the polarisation that absorbs most. The sphere's plasmon needs ε₁ near −3.5 and a small ε₂.", "From 0.32 eV to 1.65 eV, ε₁ is negative for one polarisation and positive for another, and that is the widest of several such stretches. But to count as hyperbolic it has to be larger in size than ε₂ in both, and no such range is 0.05 eV wide. Within that stretch it comes nearest at 0.70 eV, where ε is 13 + 35i across c and −18 + 48i along c.", "The remaining notes are on the crystal's structure and ground state.", "The magnetic order is undecided, since the lowest states are too close to rank with confidence. DFT often gives a metal weak moments that the real one lacks, so this one's may not be real."]}, "run_times": {"this_property": ["r²SCAN single point with independent-particle optics (9 atoms, 833 k-points, 114 bands, k·p interpolation between the k-points, spin-polarised): 3.4 min on 4 vCPUs (Intel Xeon)."]}}